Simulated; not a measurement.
{"formula": "SiC", "space_group": "R3m", "property": "point defect", "of": {"defect": "Al on Si's site", "site": ["Si", "3a", 0, 0, 0.7084]}, "method": {"name": "HSE06 supercell at one k-point, with the atoms held where r²SCAN left them after a search in PBEsol, and corrected for its size", "program": "VASP 6.6.1, with our DFT code for the band gap and the permittivities, and pydefect 0.10.1 for the correction", "known_error": "Only two deep acceptors' levels were checked, which were 0.06 and 0.13 eV deeper than measured; it binds localised holes less deeply than our study in r²SCAN, by up to 2 eV in the widest gaps."}, "notes": ["Only the nearest neighbours are listed, so longer bonds may be left out.", "The remaining notes are on the crystal's structure and ground state.", "The gap in r²SCAN is typically 20 to 30% too narrow, by our tests."], "caution": "Some of these results are doubtful; see the notes after them.", "structure": {"cell": {"a": 3.079, "c": 60.41}, "sites": [["Si", "3a", 0, 0, 0], ["Si", "3a", 0, 0, 0.0834], ["Si", "3a", 0, 0, 0.2083], ["Si", "3a", 0, 0, 0.2917], ["Si", "3a", 0, 0, 0.4584], ["Si", "3a", 0, 0, 0.5833], ["Si", "3a", 0, 0, 0.7084], ["Si", "3a", 0, 0, 0.8333], ["C", "3a", 0, 0, 0.0312], ["C", "3a", 0, 0, 0.1146], ["C", "3a", 0, 0, 0.2395], ["C", "3a", 0, 0, 0.3229], ["C", "3a", 0, 0, 0.4896], ["C", "3a", 0, 0, 0.6147], ["C", "3a", 0, 0, 0.7397], ["C", "3a", 0, 0, 0.8646]], "relaxed_in": "r²SCAN", "starting_structure": "a measured one from the Crystallography Open Database"}, "values": {"host_band_gap_eV": 2.61, "stable_charges": [0, -1], "further_charges_may_be_stable": true, "transition_levels": [{"charges": "0/-1", "above_valence_band_eV": 0.35, "below_conduction_band_eV": 2.26}]}, "measured": ["Measured on SiC (4H, P63mc): defect level above the valence band 201 meV (for Al, acceptor, cubic Si site).", "Measured on SiC (4H, P63mc): defect level above the valence band 183 meV, or 0.183 eV (for Al, acceptor).", "Measured on SiC (4H, P63mc): defect level above the valence band 220 meV (for Al, acceptor, average).", "Measured on SiC (6H, P63mc): defect level above the valence band 0.257 eV (for Al, acceptor, optical ionisation energy).", "Measured on SiC (4H, P63mc): defect level above the valence band 0.23 eV (for Al, acceptor).", "Measured on SiC (4H, P63mc): defect level above the valence band 200 meV (for Al, acceptor, approximate)."], "ground_state": {"method": "r²SCAN", "program": "our DFT code", "energy_above_hull_meV_per_atom": 0, "magnetic_order": "none"}, "notes_on_the_results": {"notes": ["Charges from +1 to −1 were calculated, in a supercell of 144 atoms whose images lie 9.2 Å apart. There, at one mean-value k-point, away from Γ, VASP relaxed ten defect structures with PBEsol, and then, with r²SCAN, the best at each charge that the defect held. A relaxation stops, often at its first step in the second functional, once it is predicted to gain under 4 meV more in the first or 8 meV in the second, and that gain is counted. One that runs out of steps may have up to 50 meV left. The size correction (after Kumagai and Oba) uses a static permittivity of 9.8 to 10.1 by axis. Of three sites it is on the one that is lowest at a charge of −1, by 0.02 and 0.07 eV in PBEsol. Its other charges were started only there, and on another site its levels may differ. Of the eight sites that Si has, only three were calculated.", "VASP then ran HSE06 on three of the defect's structures and on the perfect cell, with the atoms held. Those are the states that were stable in r²SCAN or might become so, and the hybrid hasn't tested any other charge. The valence-band top is the perfect cell's highest level, moved by r²SCAN's step from its k-point to the true top, and the gap of 2.6 eV is HSE06's by our DFT code.", "As the Fermi level rises through the gap, the defect's charge goes from 0 to −1. (0/−1) lies 0.35 eV above the valence-band top and 2.26 eV below the conduction-band bottom. No positive state was found to be stable in the gap (but no starting structure put a second hole into the first one's distortion).", "Counting from the valence-band top, the study from r²SCAN's energies, in the same gap, has (0/−1) at 0.53 eV. That study's energy at a charge of 0 isn't plain r²SCAN's, whose self-interaction tends to spread a carrier. The trapped hole's energy is taken from its orbital, as calculated in the same structure without that carrier.", "At a charge of −1, it has 4 C at 1.97 Å, where Si had 4 C at 1.89 Å. At a charge of 0, with one unpaired electron and 35% of the atoms' spin on one C, it has 4 C at 1.94 to 2.12 Å, where Si had 4 C at 1.89 Å.", "With self-interaction taken out, the study in r²SCAN traps a hole 0.53 eV from the valence-band top, at a charge of 0. Methods can differ by half an eV or more on such a carrier, even on one structure.", "These further numbers aren't settled. Another state at a charge of 0 isn't counted, since a carrier has a wide orbital, which in so small a cell gains too much by exchange with itself. If it is counted, then by HSE06's own states, at 0 and −1, (0/−1) lies 0.36 eV above the valence-band top. The energy of so spread a hole depends on the cell. At its one k-point, the perfect crystal's highest filled level lies 0.23 eV below the valence-band top, and the hole gains up to 0.09 eV by exchange with itself.", "HSE06 often makes so wide a gap too narrow, by a few tenths of an eV or, in the widest, by over 2 eV, so levels may lie further from one edge or both than is given, and one just inside the true gap may be missed."]}, "run_times": {"this_property": ["Our DFT code, r²SCAN single point (16 atoms, 64 k-points): 6 s on 4 vCPUs (Intel Xeon 6975P-C).", "Our DFT code, HSE06 single point with band energies (16 atoms, 64 k-points, bands at 1 k-point): 32 s on 16 vCPUs (Intel Xeon).", "Our DFT code, r²SCAN single point with band energies (16 atoms, 121 k-points, bands at 4 k-points): 5 s on 4 vCPUs (AMD EPYC 9R45).", "Our DFT code, r²SCAN DFPT Γ-point phonons, permittivity and Born charges with their ground state (16 atoms, 64 k-points, further k-points of its own for the field's response): 25 s on 16 vCPUs (AMD EPYC).", "pydefect, finite-size charge corrections, 14 runs: 2 to 4 s each on 4 vCPUs (AMD EPYC), summing to 37 s.", "Its runs, timed or not, include those on the perfect crystal, and the semilocal search for the defect's structures."]}}